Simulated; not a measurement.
{"formula": "Na3YPu2Se6", "space_group": "C2/m", "property": "refractive index and optical absorption", "method": {"name": "r²SCAN+rVV10 by independent particles, moved to HSE06's gap, without excitons, local fields, phonons or spin–orbit coupling", "program": "dft", "known_error": "We have no test on magnets, and in our tests on 54 other crystals with direct gaps over 1.2 eV, it missed the refractive index measured below the gap by 3% on average."}, "notes": ["Spin–orbit coupling, which is left out, splits a partly filled f shell, and may change the gap and this spectrum markedly.", "The onsets share the error of HSE06's gap. We have no test on such magnets, and in our tests on four magnetic dioxides of actinides HSE06 missed the measured gap by 0.3 eV on average.", "The remaining notes are on the crystal's structure and ground state.", "A partly filled 5f shell has several states in r²SCAN, and a calculation can end in one that is up to 0.1 eV per atom above the lowest, with another gap and another ranking of the magnetic orders.", "r²SCAN puts the filled 5f levels of plutonium too high and the empty ones too low, so the real gap may be much wider than r²SCAN's.", "r²SCAN+rVV10 can choose the wrong magnetic order, or give one to a crystal that really has none."], "caution": "Some of these results are doubtful; see the notes after them.", "structure": {"cell": {"a": 7.288, "b": 12.535, "c": 7.242, "beta": 109.51}, "sites": [["Na", "2a", 0, 0, 0], ["Na", "4g", 0, 0.3329, 0], ["Y", "2d", 0, 0.5, 0.5], ["Pu", "4h", 0, 0.1668, 0.5], ["Se", "4i", 0.2503, 0, 0.7347], ["Se", "8j", 0.2422, 0.3359, 0.7359]], "relaxed_in": "r²SCAN+rVV10", "starting_structure": "a calculated one from the Alexandria database"}, "values": {"refractive_index_at_long_wavelengths": 2.32, "electronic_permittivity": 5.36, "refractive_index_at_589_nm": 2.48, "refractive_index_at_589_nm_by_polarisation": {"nearly perpendicular to the ab plane": 2.27, "at 6° from a": 2.55, "along b": 2.6}, "birefringence_at_long_wavelengths": 0.213, "birefringence_at_589_nm": 0.323, "abbe_number": null, "onset_of_direct_absorption_at_1_per_μm_eV": 2.49, "onset_above_band_gap_eV": 0.69, "onset_of_direct_absorption_at_10_per_μm_eV": 3.46, "direct_absorption_at_589_nm_per_μm": 0, "efficiency_of_an_ideal_solar_cell_0.5_μm_thick_by_direct_absorption_percent": 9.3}, "ground_state": {"method": "r²SCAN+rVV10", "program": "dft", "energy_above_hull_meV_per_atom": 0, "magnetic_order": "ferromagnetic", "kind_of_order_is_decided_in_this_method": false}, "notes_on_the_results": {"notes": ["Every transition is moved up by 1.57 eV, which makes the least direct gap 2.16 eV, as in HSE06. The band gap in HSE06 is 1.79 eV, and without phonons nothing is absorbed between the two.", "The transition across r²SCAN+rVV10's least direct gap, at Γ, is forbidden or nearly so: its Kane energy 2|p|²/m is under 0.01 eV. The first transition at that point whose mean Kane energy is 1 eV or more lies 1.81 eV higher.", "Direct absorption that is under 1 per μm, but can still matter in a thick piece, begins at the least direct gap of 2.16 eV.", "The polarisations' onsets lie close together: their spread, from where one reaches 1 per μm to where all do, is 0.04 eV.", "Up to 9 eV, the mean ε₂, smoothed by 0.1 eV, has peaks of 3.6 at 4.2 eV, 6.7 at 5.5 eV and 8.4 at 8.5 eV.", "The mean index rises by 0.2532 from 656 to 486 nm, for an Abbe number of 5.8, which doesn't count, since the crystal absorbs at or near those wavelengths.", "Sunlight (AM1.5G) offers 19.8 mA/cm² above the band gap of 1.79 eV, of which a film 500 nm thick on a mirror, with no reflection at its front, absorbs 6.9 by direct transitions. With only the radiative loss of a perfect absorber with that gap, a film's efficiency would be 9.3%. With so indirect a gap a real film also absorbs with a phonon's help, as silicon does, and could be far more efficient. That is as uncertain as the absorption near the edge.", "The shift exceeds the gap that it corrects, so the strength of the absorption near the edge is uncertain. Where that absorption is strong, the index is uncertain too, even at long wavelengths. In a magnet one shift for all transitions is crude, and those within an ion's own shell, which colour many such crystals, are missing. With Pu, spin–orbit coupling could lower the edge by anything from almost nothing to about 1.2 eV, and no value from this spectrum is corrected for that. If p, d or f levels of Pu form a band edge, spin–orbit coupling mixes them, which can brighten a weak or forbidden transition, though not one that parity forbids. r²SCAN+rVV10 misplaces the f levels of Pu, so the transitions from or to them are unreliable.", "The remaining notes are on the crystal's structure and ground state.", "The ground state's moments on plutonium are the spins alone, without the orbital moments that spin–orbit coupling brings. The real moments on plutonium, and their order, may be quite different, or they may vanish.", "The magnetic order is undecided, since the lowest states are too close to rank with confidence.", "The gap depends on the order: in r²SCAN+rVV10 and on the same k-points, another state, with opposed spins and no net moment, has a gap that is 0.30 eV wider."]}, "run_times": {"this_property": ["HSE06 single point with band energies, 2 runs (12 atoms, 3×3×3 k-mesh, bands at 5 k-points, spin-polarised): 7.2 to 8.2 min each on 16 vCPUs (Intel Xeon).", "PBEsol+U single point, 2 runs (12 atoms, 8 k-points, spin-polarised): 19 to 47 s each on 4 vCPUs (Intel Xeon).", "PBEsol+U search for the lowest filling of the orbitals (12 atoms, 8 k-points, spin-polarised, light settings): 93 s on 4 vCPUs (Intel Xeon).", "r²SCAN+rVV10 single point with independent-particle optics, 2 runs (12 atoms, 150 k-points, spin-polarised): 2.5 min (1 k-point for the optics, 48 empty bands) and 18 min (86 empty bands, k·p interpolation between the k-points) on 16 vCPUs (Intel Xeon).", "Together these used 9.8 vCPU-hours."]}}